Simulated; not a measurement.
{"formula": "Cs2Cd2Te2S", "space_group": "C2/m", "property": "electric field gradients and quadrupole couplings", "method": {"name": "r²SCAN+rVV10", "program": "dft", "known_error": "In our tests on 74 crystals, 83 quadrupole couplings of various elements lay typically 10% from the measured ones, and within 25% four times in five, though small ones can be far off."}, "notes": ["The gradients are for atoms at rest. Vzz is the tensor's principal value of largest size. A coupling is the size of eQVzz/h, for the isotope's tabulated quadrupole moment Q (Stone, IAEA, INDC(NDS)-0833, 2021).", "Spin–orbit coupling is left out, which can move the gradients at and beside Te. In our tests it moved some heavy elements' by next to nothing, and Bi's in Bi₂Se₃ by over half.", "The remaining notes are on the crystal's structure and ground state.", "The gap in r²SCAN+rVV10 is typically 20 to 30% too narrow, by our tests.", "With spin–orbit coupling a gap in r²SCAN+rVV10 is usually too narrow, so it needn't be nearer the real one than the gap without."], "caution": "Some of these results are doubtful; see the notes after them.", "structure": {"cell": {"a": 14.638, "b": 4.642, "c": 8.9, "beta": 121.45}, "sites": [["Cs", "4i", 0.4448, 0, 0.6827], ["Cd", "4i", 0.188, 0, 0.0717], ["Te", "4i", 0.1898, 0, 0.7424], ["S", "2a", 0, 0, 0]], "relaxed_in": "r²SCAN+rVV10", "starting_structure": "a calculated one from the Alexandria database"}, "values": {"sites": {"Cs": {"Vzz_1e21_V_per_m2": 6.3, "asymmetry": 0.27, "isotope": "133Cs", "quadrupole_coupling_size_MHz": 0.522, "highest_NQR_line_MHz": 0.111}, "Cd": {"Vzz_1e21_V_per_m2": -4.64, "asymmetry": 0.76}, "Te": {"Vzz_1e21_V_per_m2": -13.3, "asymmetry": 0.81}, "S": {"Vzz_1e21_V_per_m2": 13.7, "asymmetry": 0.08, "Vzz_axis": "towards a neighbouring Cd", "isotope": "33S", "quadrupole_coupling_size_MHz": 23.0, "highest_NQR_line_MHz": 11.5}}}, "ground_state": {"method": "r²SCAN+rVV10", "program": "dft", "energy_above_hull_meV_per_atom": 8, "magnetic_order": "none"}, "notes_on_the_results": {"notes": ["By Löwdin's projections, S's p orbital along the axis of Vzz holds 1.57 electrons, and the two across it 1.73 each on average. These counts move charge from anions to cations, so they compare only between sites with like neighbours, and to about 0.03 electron. In our tests an imbalance of under 0.2 electron followed the gradient poorly.", "Where the asymmetry is near 1, Vzz's sign and axis say little."]}, "run_times": {"this_property": ["r²SCAN+rVV10 single point with electric field gradients (7 atoms, 189 k-points): 28 s on 4 vCPUs (Intel Xeon).", "r²SCAN+rVV10 single point (7 atoms, 189 k-points): 44 s on 4 vCPUs (Intel Xeon).", "Together these used 4.8 vCPU-minutes."]}}